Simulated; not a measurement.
{"molecule": "cyclopentanone", "what": "How cyclopentanone ionises, takes up an electron and breaks into ions, in the gas", "formula": "C5H8O", "smiles": "O=C1CCCC1", "about": "Each species is calculated as one molecule in vacuum, in its lowest form found. Molecules are chosen to fill series, and some have never been made.", "series": ["The ions of aldehydes and ketones, in the gas", "Ions by the loss of H from aldehydes and ketones, in the gas"], "method": {"program": "PySCF 2.15.1, with density fitting. Our own code converges most of its orbitals, by direct minimisation, moves the atoms, and does some of its sums in a faster order.", "structures": "Relaxed in ωB97X-D3(BJ) and def2-TZVP (def2-SVP on C and H past 12 atoms), with core potentials beyond Kr, and with diffuse s and p functions for an anion. Differences of its forces gave the harmonic vibrations. Hirshfeld's charges and spins rest on spherical, spin-restricted Hartree–Fock atoms in their ground configurations, with fractional fillings.", "search": "A neutral's shapes, conformers and spins were searched with the learned potential OrbMol-v2, and then with DFT. Each ion was relaxed in its likely spins, first in def2-SVP, from the neutral's structure, from forms that the potential proposed and, with up to 8 atoms, from stretched and bent ones. It's the lowest form that any start reached, even if its bonds changed. Other isomers weren't searched for, and may lie lower. For C5H7O⁺ (from the SMILES O=C1[CH]CCC1), a low form with other bonds that the search had passed over was then tried in ωB97M-V. Whatever its spin, such a further form is given only if, with the shared terms, it's over 0.05 eV below the first in ωB97M-V, and below it in another functional too.", "energies": "Differences of single points on those structures, with all electrons and scalar relativity (X2C), in x2c-TZVPPall with diffuse s, p and d functions (on H, x2c-TZVPall with a diffuse s). Each electronic state is the lowest found in ωB97X-D3(BJ), and the other methods start from it. Open shells are unrestricted, and so is a singlet where that was found to lower it. The main method is ωB97M-V, whose VV10 term is added after convergence, and B2GP-PLYP is a double hybrid. Each species has the spin that is lowest in ωB97M-V, unless all three other functionals put another lower. PBE0, and r²SCAN more so, tend to spread a hole or an extra electron too widely, which makes such ions too stable. An anion counts only if it holds its electron, in ωB97M-V and at its own structure, since the energy of one that doesn't depends on the basis.", "CCSD(T)": "On BHandHLYP's determinant of the same state, in x2c-QZVPPall with diffuse s to f functions (on H, x2c-TZVPPall with diffuse s and p). The empty orbitals are cut to the natural ones with fillings over about 10⁻⁴, and MP2 adds the rest. The valence is correlated, with the outer core of groups 1 to 12 and the filled d shell of groups 13 and 14. It isn't extrapolated to a complete basis.", "shared_terms": "Every method's value includes the same spin–orbit shift, from two-component X2C with Boettger's screening, in a split-valence basis, with 30% exact and 70% non-collinear Slater exchange, whose spin part is scaled where a transition metal's spin would otherwise change. In tests that scaling itself lowered a state by up to 0.14 eV (2% of an ionisation energy), and which states had it isn't recorded. The shift can also miss much of a degenerate level's lowering, which matters most in small radicals of heavy metals. Adiabatic values and thresholds are for 0 K, with the same unscaled zero-point energies. Vertical ones have none. An affinity is positive where the anion lies below the neutral."}, "checks_against_measurements": ["On 58 measured vertical ionisation energies of main-group molecules (all closed-shell, and mostly halides, hydrides and organics), ωB97M-V is off by a mean of 0.14 eV (1.3%), which passes the limit of 3% that was set beforehand, as do its trends. Its mean signed error is -0.7%, and its largest is 0.64 eV. Its differences between related molecules are 8% off, and 123 of the 123 that are clearly not zero have the right sign. The other methods' mean errors are PBE0-D3(BJ) 2.6% on 58, r²SCAN-D4 3.9% on 58, B2GP-PLYP-D3(BJ) 1.5% on 58, CCSD(T) 0.8% on 57.", "On 34 measured adiabatic ionisation energies of main-group molecules (mostly small hydrides, halides and alkyls, and none of Ga, In, Sn or Zn), ωB97M-V is off by a mean of 0.16 eV (1.6%), which passes the limit of 3% that was set beforehand, as do its trends. Its mean signed error is -1.5%, and its largest is 0.49 eV. Its differences between related molecules are 6% off, and 62 of the 63 that are clearly not zero have the right sign. The other methods' mean errors are PBE0-D3(BJ) 2.0% on 52, r²SCAN-D4 2.6% on 52, B2GP-PLYP-D3(BJ) 1.4% on 52, CCSD(T) 0.7% on 52. Cases that ωB97M-V was probably fitted to don't count for it.", "On 16 measured thresholds of dissociative ionisation (of halomethanes, three hydrides and three carbonyls), ωB97M-V is off by a mean of 0.25 eV (2.1%), which passes the limit of 3% that was set beforehand, as do its trends. Its mean signed error is -2.1%, and its largest is 0.86 eV. Its differences between related molecules are 8% off, and 20 of the 21 that are clearly not zero have the right sign. The other methods' mean errors are PBE0-D3(BJ) 0.8% on 16, r²SCAN-D4 2.1% on 16, B2GP-PLYP-D3(BJ) 4.0% on 16, CCSD(T) 1.0% on 14.", "Vertical affinities and the other thresholds have no check of their own."], "check_of_the_search": "120 of these molecules, of up to 25 atoms, were drawn at random and calculated again from other starts, with twice the search. Of 63 main-group ones, 59 kept their ionisation energies and adiabatic affinity within 0.05 eV (about 0.5% of an ionisation energy), and in 1 a value changed by over 0.2 eV or only one search found the ion. Of 57 with a transition metal, 54 kept their ionisation energies and adiabatic affinity within 0.05 eV (about 0.5% of an ionisation energy), and in none a value changed by over 0.2 eV or only one search found the ion.", "check_in_a_second_code": "Psi4 1.11 repeated ωB97M-V's single points for 56 small molecules drawn at random, from its own first guess and with no search for the electronic state. Of 99 adiabatic ionisation energies and affinities, 88 agree within 0.02 eV (about 0.2% of an ionisation energy, or 1% of an affinity), and 9 differ by over 0.1 eV. In 8 of those Psi4's total energies are the higher, as they would be if it stopped in a higher state. The median difference is 0.3 meV. ", "ionisation": {"vertical_ionisation_energy": {"eV": {"ωB97M-V": 9.3, "PBE0-D3(BJ)": 9.14, "r²SCAN-D4": 8.99, "B2GP-PLYP-D3(BJ)": 9.39, "CCSD(T)": 9.42}, "agreement": "They agree on its sign, and span 0.43 eV (5% of ωB97M-V's).", "of_which_eV": {"spin–orbit": 0.0}}, "adiabatic_ionisation_energy": {"eV": {"ωB97M-V": 9.14, "PBE0-D3(BJ)": 8.99, "r²SCAN-D4": 8.83, "B2GP-PLYP-D3(BJ)": 9.22, "CCSD(T)": 9.25}, "agreement": "They agree on its sign, and span 0.42 eV (5% of ωB97M-V's).", "of_which_eV": {"zero-point": -0.07, "spin–orbit": 0.0}}, "the_ion's_relaxation_from_the_neutral's_structure_in_ωB97M-V_eV": -0.09, "the_orbital_that_is_emptied_in_ωB97M-V": {"percent_on": {"O 2p": 63, "C 2p": 30}, "rms_radius_Å": 1.6, "without_that_electron_it_is_a": "doublet"}}, "attachment": {"notes": ["At the neutral's structure, cyclopentanone⁻ isn't bound in these calculations, so no vertical affinity is given.", "No form of cyclopentanone⁻ was found that holds its electron and lies less than 1 eV above cyclopentanone, in ωB97X-D3(BJ) and without zero-point energy.", "With its dipole of 3.2 D in ωB97M-V, the neutral may hold an electron very weakly at its own structure, farther out than these bases reach."]}, "breaking": {"a_threshold_is": "The least energy that an electron has to bring, for two parts at rest in their lowest forms. An ion can appear later than that, since no barrier or rate of breaking is calculated, and attachment happens only at the molecule's resonances, which aren't calculated either. A negative threshold means that the step gives out energy. To break a bond into neutrals or an ion pair, an electron usually has to excite the molecule first, which can take several eV more than the energy given. Only the breaks that are listed were calculated, and another, such as one within a ligand or the loss of H2 or HX, may need less.", "breaks": [{"parts": [{"species": "C5H7O (SMILES O=C1[CH]CCC1)", "spins": {"C5H7O (SMILES O=C1[CH]CCC1)": "doublet", "C5H7O⁺ (from the SMILES O=C1[CH]CCC1)": "singlet", "C5H7O⁻ (from the SMILES O=C1[CH]CCC1)": "singlet"}, "in_ωB97M-V_eV": {"adiabatic ionisation energy, to C5H7O⁺ (from the SMILES O=C1[CH]CCC1) (rearranged)": 7.48, "adiabatic electron affinity": 1.52}, "notes": ["C5H7O⁺ (from the SMILES O=C1[CH]CCC1) has 1 stretched or broken C–C bond (3.00 Å), 1 stretched or broken C–H bond (2.15 Å) and 1 new C–H contact at a bonding distance (1.10 Å).", "In the search's def2-SVP, the lowest form with the neutral's bonds is a triplet 1.4 eV higher, which may not be a minimum."]}, {"species": "H", "name": "hydrogen atom", "spins": {"H": "doublet", "H⁺": "singlet", "H⁻": "singlet"}, "in_ωB97M-V_eV": {"adiabatic ionisation energy": 13.45, "adiabatic electron affinity": 0.76}}], "thresholds": [{"bond dissociation energy at 0 K": "cyclopentanone → C5H7O (SMILES O=C1[CH]CCC1) + H", "eV": {"ωB97M-V": 3.86, "PBE0-D3(BJ)": 3.69, "r²SCAN-D4": 3.62, "B2GP-PLYP-D3(BJ)": 3.83, "CCSD(T)": 3.91}, "agreement": "They agree on its sign, and span 0.29 eV (8% of ωB97M-V's).", "of_which_eV": {"zero-point": -0.37, "spin–orbit": 0.0}}, {"dissociative ionisation": "e⁻ + cyclopentanone → C5H7O⁺ (from the SMILES O=C1[CH]CCC1) (rearranged) + H + 2 e⁻", "eV": {"ωB97M-V": 11.34, "PBE0-D3(BJ)": 11.46, "r²SCAN-D4": 11.33, "B2GP-PLYP-D3(BJ)": 11.2, "CCSD(T)": 11.31}, "agreement": "They agree on its sign, and span 0.26 eV (2% of ωB97M-V's).", "of_which_eV": {"zero-point": -0.38, "spin–orbit": 0.0}, "dissociation_energy_of_cyclopentanone⁺_into_these_in_ωB97M-V_eV": 2.2}, {"dissociative ionisation": "e⁻ + cyclopentanone → C5H7O (SMILES O=C1[CH]CCC1) + H⁺ + 2 e⁻", "eV": {"ωB97M-V": 17.31, "PBE0-D3(BJ)": 17.33, "r²SCAN-D4": 17.22, "B2GP-PLYP-D3(BJ)": 17.4, "CCSD(T)": 17.51}, "agreement": "They agree on its sign, and span 0.29 eV (2% of ωB97M-V's).", "of_which_eV": {"zero-point": -0.37, "spin–orbit": 0.0}, "dissociation_energy_of_cyclopentanone⁺_into_these_in_ωB97M-V_eV": 8.18}, {"dissociative attachment": "e⁻ + cyclopentanone → C5H7O⁻ (from the SMILES O=C1[CH]CCC1) + H", "eV": {"ωB97M-V": 2.34, "PBE0-D3(BJ)": 2.25, "r²SCAN-D4": 2.2, "B2GP-PLYP-D3(BJ)": 2.26, "CCSD(T)": 2.3}, "agreement": "They agree on its sign, and span 0.14 eV (6% of ωB97M-V's).", "of_which_eV": {"zero-point": -0.39, "spin–orbit": 0.0}}, {"dissociative attachment": "e⁻ + cyclopentanone → C5H7O (SMILES O=C1[CH]CCC1) + H⁻", "eV": {"ωB97M-V": 3.1, "PBE0-D3(BJ)": 3.11, "r²SCAN-D4": 2.94, "B2GP-PLYP-D3(BJ)": 3.32, "CCSD(T)": 3.19}, "agreement": "They agree on its sign, and span 0.38 eV (12% of ωB97M-V's).", "of_which_eV": {"zero-point": -0.37, "spin–orbit": 0.0}}, {"ion pair": "e⁻ + cyclopentanone → C5H7O⁺ (from the SMILES O=C1[CH]CCC1) (rearranged) + H⁻ + e⁻", "eV": {"ωB97M-V": 10.58, "PBE0-D3(BJ)": 10.87, "r²SCAN-D4": 10.66, "B2GP-PLYP-D3(BJ)": 10.69, "CCSD(T)": 10.59}, "agreement": "They agree on its sign, and span 0.29 eV (3% of ωB97M-V's).", "of_which_eV": {"zero-point": -0.38, "spin–orbit": 0.0}}]}], "notes": ["In ωB97M-V the lowest dissociative ionisation here is e⁻ + cyclopentanone → C5H7O⁺ (from the SMILES O=C1[CH]CCC1) (rearranged) + H + 2 e⁻, at 11.34 eV. It's the lowest in the other methods too.", "Of the thresholds given, the lowest whose ion keeps its own bonds is e⁻ + cyclopentanone → C5H7O (SMILES O=C1[CH]CCC1) + H⁺ + 2 e⁻, at 17.31 eV.", "In ωB97M-V the lowest dissociative attachment here is e⁻ + cyclopentanone → C5H7O⁻ (from the SMILES O=C1[CH]CCC1) + H, at 2.34 eV. It's the lowest in the other methods too."]}, "structures": [{"species": "cyclopentanone", "spin": "singlet", "starts_relaxed": {"by the learned potential": 16, "by DFT": 1}, "in_ωB97X-D3(BJ)": {"parts": [{"part": "O", "count": 1, "distances_Å": {"C–O": 1.207}, "Hirshfeld_charge_e": -0.27}, {"part": "C", "count": 1, "distances_Å": {"C–C": [1.528, 1.528]}, "Hirshfeld_charge_e": 0.15}, {"part": "CH2", "count": 1, "distances_Å": {"C–H": [1.1, 1.105]}, "Hirshfeld_charge_e": 0.04}, {"part": "CH2", "count": 2, "distances_Å": {"C–C": 1.533, "C–H": [1.1, 1.104]}, "Hirshfeld_charge_e": 0.02}, {"part": "CH2", "count": 1, "distances_Å": {"C–C": 1.533, "C–H": [1.1, 1.105]}, "Hirshfeld_charge_e": 0.04}], "zero_point_energy_eV": 3.331, "atoms_Å": "O 0.000 0.000 0.000; C 0.570 -1.062 0.071; C -0.100 -2.426 0.222; C 1.046 -3.387 0.560; C 2.264 -2.779 -0.160; C 2.083 -1.267 0.024; H -0.552 -2.670 -0.757; H -0.919 -2.383 0.954; H 1.222 -3.391 1.650; H 0.846 -4.426 0.259; H 3.222 -3.153 0.230; H 2.226 -3.033 -1.233; H 2.482 -0.932 0.998; H 2.542 -0.634 -0.750"}}, {"species": "cyclopentanone⁺", "spin": "doublet", "⟨S²⟩_in_ωB97M-V": 0.76, "starts_relaxed": {"by the learned potential": 24, "by DFT": 2}, "in_ωB97X-D3(BJ)": {"parts": [{"part": "O", "count": 1, "distances_Å": {"C–O": 1.188}, "Hirshfeld_charge_e": 0.07, "Hirshfeld_spin": 0.59}, {"part": "C", "count": 1, "distances_Å": {"C–C": [1.551, 1.551]}, "Hirshfeld_charge_e": 0.27, "Hirshfeld_spin": 0.07}, {"part": "CH2", "count": 1, "distances_Å": {"C–H": [1.1, 1.107]}, "Hirshfeld_charge_e": 0.22, "Hirshfeld_spin": 0.14}, {"part": "CH2", "count": 2, "distances_Å": {"C–C": 1.533, "C–H": [1.1, 1.101]}, "Hirshfeld_charge_e": 0.12, "Hirshfeld_spin": 0.03}, {"part": "CH2", "count": 1, "distances_Å": {"C–C": 1.533, "C–H": [1.1, 1.107]}, "Hirshfeld_charge_e": 0.22, "Hirshfeld_spin": 0.14}], "zero_point_energy_eV": 3.263, "atoms_Å": "O 0.000 0.000 0.000; C 0.852 -0.821 -0.101; C 0.618 -2.348 -0.238; C 2.017 -2.925 0.004; C 2.964 -1.876 -0.579; C 2.377 -0.537 -0.117; H 0.284 -2.444 -1.290; H -0.201 -2.669 0.422; H 2.189 -3.060 1.084; H 2.108 -3.912 -0.475; H 4.001 -1.976 -0.224; H 2.981 -1.923 -1.679; H 2.589 -0.313 0.946; H 2.591 0.361 -0.716"}}], "run_times": ["search over shapes, conformers and spins, with the learned potential OrbMol-v2, 2 runs (13 to 14 atoms): 21 to 22 s each on 4 vCPUs (AMD EPYC).", "ωB97X-D3(BJ) relaxations of a neutral species, with its vibrations, and its single points in four functionals and with spin–orbit coupling, and its ions at that structure, its Hartree–Fock orbitals and its dipole in small fields, in PySCF, 3 runs (1 to 14 atoms): 6 to 889 s each on 4 vCPUs (AMD EPYC).", "CCSD(T) in a quadruple-zeta basis, in PySCF, 9 runs (13 to 14 atoms): 97 to 979 s each on 16 vCPUs (AMD EPYC).", "search over the ions' shapes, conformers and spins, with the learned potential OrbMol-v2, 2 runs (13 to 14 atoms): 76 to 80 s each on 4 vCPUs (AMD EPYC).", "ωB97X-D3(BJ) relaxations of a cation, with its vibrations, and its single points in four functionals and with spin–orbit coupling, in PySCF, 3 runs (1 to 14 atoms): 4 to 614 s each on 4 vCPUs (AMD EPYC).", "ωB97X-D3(BJ) relaxations of an anion, in PySCF (14 atoms): 233 s on 4 vCPUs (AMD EPYC).", "ωB97X-D3(BJ) relaxations of an anion, with its vibrations, and its single points in four functionals and with spin–orbit coupling, in PySCF, 2 runs (1 to 13 atoms): 4 to 320 s each on 4 vCPUs (AMD EPYC).", "ωB97X-D3(BJ) relaxations of a cation, with a single point in ωB97M-V, in PySCF (13 atoms): 36 s on 4 vCPUs (AMD EPYC).", "CCSD(T) in a quadruple-zeta basis, in PySCF, 3 runs (1 atoms): 4 s each on 4 vCPUs (AMD EPYC)."]}